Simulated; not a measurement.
{"formula": "CaAuCd", "space_group": "Pnma", "property": "Mössbauer parameters", "of": {"nucleus": "197Au"}, "method": {"name": "r²SCAN", "program": "dft", "known_error": "Those of linear gold(I) were 11 to 38% too small, and those of square-planar gold(III) up to 1.9 mm/s off, most of all where the measured one is near zero."}, "notes": ["Spin–orbit coupling is left out, which can move the gradients at and beside Au. In our tests it moved some heavy elements' by next to nothing, and Bi's in Bi₂Se₃ by over half.", "Where the asymmetry is near 1, the signs and Vzz's axis say little.", "The line was fitted to shifts from −1.47 to +2.45 mm/s, so one outside that range may be further off."], "values": {"sites": {"Au": {"isomer_shift_mm_per_s": null, "quadrupole_splitting_mm_per_s": 2.35, "Vzz_1e21_V_per_m2": 19.5, "asymmetry": 0.95, "Vzz_axis": "at 77° to its shortest bond (to Cd)"}}}, "structure": {"cell": {"a": 7.369, "b": 4.352, "c": 8.802}, "sites": [["Ca", "4c", 0.0424, 0.25, 0.1809], ["Au", "4c", 0.251, 0.25, 0.8704], ["Cd", "4c", 0.1412, 0.25, 0.5599]], "relaxed_in": "r²SCAN", "starting_structure": "a calculated one from the Materials Project"}, "ground_state": {"method": "r²SCAN", "program": "dft", "energy_above_hull_meV_per_atom": 0, "magnetic_order": "none"}, "notes_on_the_results": {"notes": ["The parameters are for atoms at rest. Velocities are for the γ ray of 77.3 keV. The splitting has the sign of eQVzz, for the ground level's tabulated quadrupole moment Q of +547 mb (Stone, IAEA, INDC(NDS)-0833, 2021).", "At Au the isomer shift comes out as +5.61 mm/s.", "By Löwdin's projections in the DFT code, Au's d orbitals hold 9.75 electrons, and dxy + dx²−y² − (dxz + dyz)/2 − dz² is 0.00, with z along the axis of Vzz. These counts move charge from anions to cations, so they compare only between sites with like neighbours, and to about 0.03 electron. A positive imbalance makes Vzz more positive, but uneven p orbitals, which aren't counted, often outweigh it.", "The isomer shift is against a source in Pt, from the density at the nucleus by a straight line that is fitted to the measured shifts of 12 sites. It misses those by nearly a fifth of their range, so the shift isn't given as a value."]}, "run_times": {"this_property": ["r²SCAN single point with electric field gradients (12 atoms, 660 k-points): 2.3 min on 4 vCPUs (Intel Xeon).", "r²SCAN single point with electric field gradients on a coarser k-mesh as a check (12 atoms, 320 k-points): 72 s on 4 vCPUs (Intel Xeon).", "r²SCAN single point (12 atoms, 320 k-points): 18 s on 16 vCPUs (AMD EPYC).", "Together these used 19 vCPU-minutes."]}}